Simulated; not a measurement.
{"formula": "BaBeTh2N4", "space_group": "Cmcm", "property": "orbital make-up of the electronic states", "method": {"name": "r²SCAN, with Löwdin's projections of the states", "program": "our DFT code", "known_error": "In our tests on 61 crystals, our DFT code and VASP agreed within 0.05 eV on a centre and 1 point on a share nine times in ten, but another choice of orbitals often changes a share by 10 to 60% of itself, and typically moves a centre by 0.1 eV, or by 0.3 for an early metal's d and 0.7 for a metal's p."}, "notes": ["Our DFT code projects the states on free atoms' orbitals, made orthogonal by Löwdin's method, and our own script averages over energy, so counts and shares are approximate.", "A shell's centre is the mean energy of the middle 80% of its filled states, over all its element's atoms, and its marks are the means around their 10% and 90% points. Its count includes its share of the bonds, so a formally empty shell has one too.", "What a shell has below the lowest energy that is counted, as in the 2s bands of N, O and F, is left out, so its count can be short.", "Energies are from the valence-band top, and states are counted down to −12 eV, or −17 for Ba 5p. A shell may have gaps between its marks, so its centre is a mean and needn't be a level. Weight in a distant band can pull a mark far out, and the centre too.", "The shares of the highest filled and the lowest empty state are means over any states that are degenerate with them. Those within 0.3 eV can differ, since a flatter band nearby can outweigh that state.", "In reality the 5f states of Th are much changed by spin–orbit coupling and by correlation, which are left out, so their figures are only a rough guide.", "The rest of the states lies in shells that aren't named, such as most elements' outer s, or in no orbital, as between the atoms. Most metals' empty p shells aren't projected on, so their neighbours' counts and shares take in part of that weight.", "The empty d shell of Ba is projected on for the shares, and not for the counts.", "The d shells of Ba and Th are wide enough to take in part of the neighbours' states, so their weight in the filled states can be too high.", "The f shell of Th is empty in the free atom, so its count is mixed in from other states, and its weight in the filled states depends much on the projection.", "r²SCAN puts the empty f levels of Th too low, so their share of the lowest empty states can be too high.", "These states are calculated without spin–orbit coupling, which would split Ba 5p, Th 5f and Th 6d.", "The remaining notes are on the crystal's structure and ground state.", "The gap in r²SCAN is typically 20 to 30% too narrow, by our tests.", "With spin–orbit coupling a gap in r²SCAN is usually too narrow, so it needn't be nearer the real one than the gap without."], "values": {"filled_shells": {"Ba 5p": {"electrons_per_atom": 5.9, "centre_eV": -12.19, "lower_mark_eV": -13.1, "upper_mark_eV": -11.0}, "Th 6d": {"electrons_per_atom": 1.8, "centre_eV": -2.33, "lower_mark_eV": -6.5, "upper_mark_eV": -0.9}, "Th 5f": {"electrons_per_atom": 0.7, "centre_eV": -1.3, "lower_mark_eV": -5.2, "upper_mark_eV": -0.3}, "N 2p": {"electrons_per_atom": 4.1, "centre_eV": -1.64, "lower_mark_eV": -3.3, "upper_mark_eV": -0.4}}, "shares_within_0.3_eV_of_the_valence_band_top_percent": {"N 2p": 74, "Th 5f": 8, "Th 6d": 5, "Ba 5d": 3, "the rest": 10}, "shares_within_0.3_eV_of_the_conduction_band_bottom_percent": {"Th 6d": 50, "Ba 5d": 32, "N 2p": 6, "Th 5f": 6, "the rest": 6}, "shares_of_the_highest_filled_state_percent": {"N 2p": 76, "Th 5f": 6, "Ba 5d": 5, "Th 6d": 2, "the rest": 11}, "shares_of_the_lowest_empty_state_percent": {"Th 6d": 52, "Ba 5d": 35, "N 2p": 4, "Th 5f": 3, "the rest": 6}}, "structure": {"cell": {"a": 3.704, "b": 12.376, "c": 11.62}, "sites": [["Ba", "4c", 0, 0.0937, 0.25], ["Be", "4c", 0, 0.8072, 0.25], ["Th", "8f", 0, 0.3671, 0.0579], ["N", "4a", 0, 0, 0], ["N", "4c", 0, 0.4112, 0.25], ["N", "8f", 0, 0.2505, 0.6199]], "relaxed_in": "r²SCAN", "starting_structure": "a calculated one from the Alexandria database"}, "ground_state": {"method": "r²SCAN", "program": "our DFT code", "energy_above_hull_meV_per_atom": 7, "magnetic_order": "none"}, "notes_on_the_results": {"notes": ["The highest energy at which Ba 5p holds most of the states is −11.58 eV, with no empty range between that and the next filled states."]}, "run_times": {"this_property": ["Our DFT code, r²SCAN single point with density of states, 2 runs (16 atoms, 147 k-points, 1,280-point k-mesh for the density of states): 35 to 40 s each on 16 vCPUs (AMD EPYC).", "Of these, the runs added for the analysis of the shells (methods run: r²SCAN) used 9.3 vCPU-minutes.", "Of these, the runs added for the analysis of the band edges (methods run: r²SCAN) used 11 vCPU-minutes.", "A calculation may also rest on runs that weren't added for it."]}}